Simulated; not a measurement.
{"formula": "K2NaRuCl6", "space_group": "C2/m", "property": "relaxed structure and formation energy", "method": {"name": "r²SCAN+rVV10", "program": "dft"}, "notes": ["A learned potential took the relaxation's first steps, and DFT finished it. No distortion of lower symmetry was looked for, except any that an order of spins or orbitals brings, so the crystal may be unstable against one.", "The hull is built from a list of measured and predicted phases of these elements, in the same method. Most of those were relaxed by a learned potential and then loosely by DFT, which in a few left the potential's cell as it was.", "In our tests the cohesive energies of 22 transition metals missed by 0.4 eV per atom on average, and a compound carries its elements' errors in proportion.", "A label such as Cl1 counts that element's sites, in the structure's order.", "The formation energy is relative to bcc K, bcc Na, hcp Ru and Cl₂ molecules.", "Our list of phases has no other structure of this formula, so none was compared.", "Without a U, the gap in r²SCAN+rVV10 of a compound with moments on an open d shell can be several times too narrow.", "The calculation leaves out spin–orbit coupling, which is strong on Ru, and can change or remove the moments, and with them the order and any gap.", "r²SCAN+rVV10 can choose the wrong magnetic order, or give one to a crystal that really has none."], "caution": "Some of these results are doubtful; see the notes after them.", "structure": {"cell": {"a": 11.988, "b": 6.938, "c": 7.22, "beta": 124.8}, "sites": [["K", "4i", 0.2456, 0, 0.7419], ["Na", "2a", 0, 0, 0], ["Ru", "2d", 0, 0.5, 0.5], ["Cl", "4i", 0.2678, 0, 0.1912], ["Cl", "8j", 0.0428, 0.2601, 0.3147]], "relaxed_in": "r²SCAN+rVV10", "before_relaxation": {"source": "a calculated one from the Alexandria database", "space_group": "Fm-3m", "cell": {"a": 10.193}, "sites": [["K", "8c", 0.25, 0.25, 0.25], ["Na", "4a", 0, 0, 0], ["Ru", "4b", 0.5, 0.5, 0.5], ["Cl", "24e", 0.2669, 0, 0]]}}, "values": {"formation_energy_eV_per_atom": -1.683, "energy_above_hull_meV_per_atom": 22, "cohesive_energy_eV_per_atom": 3.44, "band_gap_eV": 0.4, "gap_is_direct": false, "least_direct_gap_eV": 0.59, "density_g_per_cm3": 2.79, "volume_Å3_per_atom": 24.66, "magnetic_order": "ferromagnetic", "kind_of_order_is_decided_in_this_method": false, "net_moment_μB_per_formula_unit": 1.0, "dimensions_of_bonding": 3, "is_polar": false, "nearest_neighbours_Å": {"Ru–Cl": 2.37, "Na–Cl": 2.67, "K–Cl": 3.1}, "neighbours": {"K": "9 Cl at 3.10 to 3.71 Å [2 more Cl at 3.97 Å]", "Na": "6 Cl (2 at 2.67 and 4 at 2.71 Å) [NaCl₆ octahedron, angles 83 to 97°]", "Ru": "6 Cl at 2.37 Å [RuCl₆ octahedron]", "Cl1": "1 Ru at 2.37 Å, 1 Na at 2.67 Å and 3 K (1 at 3.10 and 2 at 3.52 Å)", "Cl2": "1 Ru at 2.37 Å, 1 Na at 2.71 Å and 3 K (1 at 3.18, 1 at 3.25 and 1 at 3.71 Å)"}, "lowest_mixture_of_other_formulas": [{"formula": "K3Ru2Cl9", "space_group": "P6_3/mmc", "share_of_atoms": 0.7, "formation_energy_eV_per_atom": -1.495, "structure_is_by_analogy": true}, {"formula": "NaCl", "space_group": "Fm-3m", "share_of_atoms": 0.2, "formation_energy_eV_per_atom": -2.147, "structure_is_from": "the Materials Project"}, {"formula": "KCl", "space_group": "Fm-3m", "share_of_atoms": 0.1, "formation_energy_eV_per_atom": -2.288, "structure_is_from": "the Materials Project"}], "energy_above_that_mixture_meV_per_atom": 22}, "notes_on_the_results": {"notes": ["The crystal's relaxation began in space group Fm-3m with 10 atoms in the primitive cell, and didn't keep that symmetry.", "Through its 6 Cl, Na shares corners with 6 Ru. Through its 6 Cl, Ru shares corners with 6 Na. That count leaves out K.", "The magnetic order is undecided, since the lowest states are too close to rank with confidence.", "The gap depends on the order: in r²SCAN+rVV10 and on the same k-points, another state, with opposed spins and no net moment, has a gap that is 0.15 eV wider.", "The band gap is indirect, from the zone-boundary point k = (1, 0, 0) to Γ. Both edges of the gap belong to the minority spin. The least direct gap within one spin lies at the zone-boundary point k = (1, 0, 0). Here k is in the reciprocal axes of the conventional cell."], "on_the_method": {"known_error": "On compounds with a large volume per atom in our tests, it missed measured formation enthalpies by 0.06 eV per atom and volumes by 1.7% on average. Its competing phases and elements may have used any of our builds. Put on one zero, their energies agreed within 0.13 meV per atom in nine of ten, but about one magnetic run in fifty ended in another state."}}, "run_times": {"relaxation_and_ground_state": ["The learned potential PET-MAD, first guess at the structure, which DFT may not use (10 atoms): 10 s on 4 vCPUs (AMD EPYC).", "r²SCAN+rVV10 single point, 6 runs (10 atoms, spin-polarised): from 16 s (5×5×5 k-mesh, light settings) to 41 s (4×4×4 k-mesh) on 4 vCPUs (Intel Xeon), summing to 2.6 min.", "r²SCAN+rVV10 relaxation, 2 runs (10 atoms, spin-polarised): 24 s (7×7×7 k-mesh, 2 steps) and 52 s (6×6×6 k-mesh, 5 steps) on 16 vCPUs (Intel Xeon).", "r²SCAN+rVV10 single point, 4 runs (10 atoms, light settings): from 6 s (5×5×5 k-mesh) to 13 s (4×4×4 k-mesh, spin-polarised) on 4 vCPUs (Intel Xeon), summing to 40 s.", "r²SCAN+rVV10 single point, 7 runs (spin-polarised): from 10 s (20 atoms, 64 k-points, light settings) to 2.2 min (40 atoms, 64 k-points) on 16 vCPUs (Intel Xeon), summing to 5.3 min.", "r²SCAN+rVV10 relaxation, 6 runs (spin-polarised): from 16 s (20 atoms, 36 k-points, 5 steps) to 2.7 min (40 atoms, 64 k-points, 5 steps) on 16 vCPUs (Intel Xeon), summing to 6.7 min.", "r²SCAN+rVV10 single point with band energies, 2 runs (10 atoms, 160 k-points, spin-polarised): 20 s (bands at 150 k-points) and 37 s (bands at 21 k-points) on 16 vCPUs (Intel Xeon).", "Together these used 4.0 vCPU-hours."]}}